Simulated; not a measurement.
{"formula": "AgB2AsO6", "space_group": "C2/c", "property": "effective masses", "method": {"name": "r²SCAN+rVV10 without spin–orbit coupling or phonons, as the bare bands' conductivity masses, averaged over each edge's carriers at 300 K", "program": "The DFT code and BoltzTraP2 26.3.1", "known_error": "We have no test on bands as narrow as its holes', whose masses depend strongly on the functional, and whose real carriers often hop as small polarons, while in our tests the electrons' masses of 12 semiconductors were 8% off HSE06's."}, "notes": ["The layers lie in the bc plane.", "By the lengths of its bonds it only just counts as layered, so the mass within its layers needn't be that of separate sheets.", "A carrier's mass is the harmonic mean over directions.", "The distance to the next band is the least at one k-point, among the states within 0.1 eV of the edge.", "Values are capped at 50 mₑ. A heavier mass is only rough, and the interpolation's noise can make it far too light.", "Coordinates of k are in the reciprocal axes of the conventional cell.", "The remaining notes are on the crystal's structure and ground state.", "r²SCAN+rVV10 puts Cu's and Ag's filled d levels too high, so such a compound's gap is typically 0.8 to 1.5 eV too narrow, and can close."], "structure": {"cell": {"a": 10.097, "b": 10.726, "c": 4.6, "beta": 110.75}, "sites": [["Ag", "4e", 0, 0.0687, 0.25], ["B", "8f", 0.1917, 0.4544, 0.07], ["As", "4e", 0, 0.7279, 0.25], ["O", "8f", 0.0833, 0.3743, 0.0543], ["O", "8f", 0.118, 0.1905, 0.6572], ["O", "8f", 0.2398, 0.4686, 0.824]], "relaxed_in": "r²SCAN+rVV10", "starting_structure": "a calculated one from the Alexandria database"}, "values": {"electron_mass_mₑ": 0.69, "electron_masses_by_direction_mₑ": {"at 13° from the normal to the ab plane": 0.62, "along b": 0.63, "at 13° from a": 0.89}, "electron_mass_within_layers_mₑ": 0.65, "electron_density_of_states_mass_mₑ": 0.68, "effective_density_of_conduction_states_at_300_K_per_cm3": 1.4e+19, "conduction_bottom_at": "Γ", "distance_to_the_next_conduction_band_eV": 2.41, "hole_mass_mₑ": 10, "hole_masses_by_direction_mₑ": {"along c": 3.7, "along b": "over 50", "normal to the bc plane": "over 50"}, "hole_mass_within_layers_mₑ": 7.0, "hole_density_of_states_mass_mₑ": 10, "effective_density_of_valence_states_at_300_K_per_cm3": 8.4e+20, "valence_top_at": "zone-boundary point k = (0, 1, 0)", "distance_to_the_next_valence_band_eV": 0.52}, "ground_state": {"method": "r²SCAN+rVV10", "program": "dft", "energy_above_hull_meV_per_atom": 105, "magnetic_order": "none"}, "notes_on_the_results": {"notes": ["Holes, whose edge lies at the zone-boundary point k = (0, 1, 0): 3.72 mₑ along c, 62 along b and 110 normal to the bc plane, with a harmonic mean of 10.2. Within the layers the mass runs from 3.72 mₑ along c to 62 along b, with a harmonic mean of 7.02, or 6.93 with the heavier counted as 50. Their density-of-states mass, with all bands and valleys, is 10.4 mₑ. At the edge's own wavevector, the next band lies 0.94 eV lower. Among the states within 0.1 eV of the edge, that vertical distance falls to about 0.52 eV."]}, "run_times": {"this_property": ["r²SCAN+rVV10 single point with band energies, 5 runs (20 atoms, 45 k-points): from 8 s (bands at 74 k-points) to 16 s (bands at 320 k-points) on 16 vCPUs (AMD EPYC), summing to 66 s.", "BoltzTraP2, band interpolation and Boltzmann transport (20 atoms, 3 bands, 458 irreducible k-points): 6 s on 4 vCPUs (AMD EPYC).", "Together these used 18 vCPU-minutes."]}}